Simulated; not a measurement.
{"formula": "Rb2Se", "space_group": "Fm-3m", "property": "Seebeck coefficient against doping and temperature", "of": {"carriers": "holes"}, "method": {"name": "Boltzmann equation at a constant relaxation time, on r²SCAN's bands with spin–orbit coupling and without rVV10", "program": "The DFT code and BoltzTraP2 26.3.1", "known_error": "In our only tests with gaps over 1 eV in r²SCAN, on three oxides and TiCoSb, whose gaps reach 2.2 eV, it fell short of all 14 measured coefficients, typically by a third."}, "notes": ["BoltzTraP2 interpolated the bands from 37 k-points that symmetry leaves distinct, and misses further points near the edges by about 1 meV.", "Each mass is that of one parabolic band with as many holes and the same conductivity or Seebeck coefficient.", "While one sign of carrier conducts, the coefficient depends on how the relaxation time changes with energy, and not on its length. The second set of values has scattering in proportion to the density of states, which in doped crystals missed measurements by more, nearly always falling short, and sometimes had the wrong sign.", "Doping only moves the Fermi level in the static crystal's bands, which is crude at 10²¹ per cm³. Phonon drag and polarons are left out, and whether the crystal can be so doped or so heated isn't calculated.", "The remaining notes are on the crystal's structure and ground state.", "The gap in r²SCAN+rVV10 is typically 20 to 30% too narrow, by our tests."], "caution": "Some of these results are doubtful; see the notes after them.", "values": {"net_doping_per_cm3": [1e+18, 1e+19, 1e+20, 1e+21], "seebeck_coefficient_microvolt_per_K": {"300 K": [751, 553, 356, 170], "600 K": [828, 629, 431, 235], "900 K": [861, 663, 464, 266]}, "seebeck_coefficient_with_scattering_by_density_of_states_microvolt_per_K": {"300 K": [678, 480, 284, 107], "600 K": [787, 588, 391, 201], "900 K": [838, 640, 442, 247]}, "conductivity_over_relaxation_time_1e18_per_ohm_m_s": {"300 K": [0.005, 0.05, 0.49, 4.2], "600 K": [0.003, 0.03, 0.29, 2.7], "900 K": [0.0022, 0.022, 0.22, 2.1]}, "fermi_level_below_the_valence_band_top_eV": {"300 K": [-0.17, -0.11, -0.05, 0.02], "600 K": [-0.4, -0.28, -0.16, -0.04], "900 K": [-0.65, -0.47, -0.29, -0.11]}, "conductivity_mass_in_electron_masses": {"300 K": [5.7, 5.7, 5.8, 6.7], "600 K": [9.5, 9.5, 9.6, 10], "900 K": [13, 13, 13, 14]}, "seebeck_mass_in_electron_masses": {"300 K": [7.4, 7.4, 7.4, 7.3], "600 K": [6.7, 6.7, 6.6, 6.5], "900 K": [5.7, 5.7, 5.7, 5.6]}, "highest_power_factor_over_relaxation_time_1e10_W_per_m_K2_s": {"300 K": 12, "600 K": 15, "900 K": 15}, "doping_at_that_power_factor_per_cm3": {"300 K": 9e+20, "600 K": 1e+21, "900 K": 1e+21}, "seebeck_coefficient_at_that_power_factor_microvolt_per_K": {"300 K": 175, "600 K": 235, "900 K": 266}, "gap_of_these_bands_eV": 2.17}, "structure": {"cell": {"a": 7.98}, "sites": [["Rb", "8c", 0.25, 0.25, 0.25], ["Se", "4a", 0, 0, 0]], "relaxed_in": "r²SCAN+rVV10", "starting_structure": "a measured one from the Crystallography Open Database"}, "ground_state": {"method": "r²SCAN+rVV10", "program": "dft", "energy_above_hull_meV_per_atom": 0, "magnetic_order": "none"}, "notes_on_the_results": {"notes": ["The holes are so heavy that they may hop rather than move in bands, which the calculation assumes.", "The bands have a gap of 2.17 eV, against a gap of 2.25 eV without spin–orbit coupling. Without spin–orbit coupling the ground state has a narrower gap, of 2.12 eV, but these bands' own was kept.", "Within 0.3 eV of their top, the valence bands have maxima at X (3 valleys) and at X (3 valleys, 0.14 eV lower). Valleys with a barrier of under 15 meV between them count as one.", "The highest power factor is sought among the dopings of 10¹⁷ to 10²¹ per cm³ that give the coefficient the carriers' own sign, and leave the Fermi level within 0.5 eV of the gap. At 600 and 900 K it is still rising at one of those limits."]}, "run_times": {"this_property": ["r²SCAN single point, 2 runs (3 atoms): 2 s (4×4×4 k-mesh) and 5 s (7×7×7 k-mesh) on 4 vCPUs (AMD EPYC).", "r²SCAN single point with band energies, 2 runs (3 atoms, 4×4×4 k-mesh): 4 s (bands at 33 k-points) and 4 s (bands at 6 k-points) on 4 vCPUs (AMD EPYC).", "r²SCAN+SOC single point with band energies, 3 runs (3 atoms, 4×4×4 k-mesh): from 7 s (bands at 10 k-points) to 8 s (bands at 43 k-points) on 4 vCPUs, summing to 23 s.", "BoltzTraP2, band interpolation and Boltzmann transport (3 atoms, 4 bands, 37 irreducible k-points): 4 s on 4 vCPUs (AMD EPYC).", "BoltzTraP2, band interpolation and search for valleys (3 atoms, 4 bands, 37 irreducible k-points): 2 s on 4 vCPUs (AMD EPYC).", "Together these used 2.9 vCPU-minutes."]}}